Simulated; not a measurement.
{"series": "exchange with a surface group, as the site's atoms change (reaction: GeH₄(g) + Cl* → GeH₃* + HCl(g); crystal: Si; face: (001)-2×1; cover of the other sites: Cl)", "what_changes": "the site's atoms", "about": "These values are gathered from the members' own records, and the series may have further members that aren't given here. A pair of members is compared in the methods that have both. The methods disagree on it if two put it in opposite orders, each by more than any stated margin, and it's otherwise too close to tell if one is within that margin. Signs are counted likewise. A percentage is null where the mean size is within the margin. Agreement between methods doesn't show that they're right.", "quantities": [{"quantity": "the barrier from the lowest earlier minimum on the surface to the saddle, in eV", "methods_and_checks": [{"for": ["at a surface Ge atom next to Ge", "at a surface Ge atom next to Si"], "about": "Plane-wave PAW DFT on slabs in the DFT code, with no zero-point terms. A learned potential proposed the structures, r²SCAN+rVV10 converged them, and any other method is a single point on those. This sort of step hasn't been checked against measurements. Where 17 of our saddles' energies from the gas were set against experiments, mostly for small molecules on silicon and metals, r²SCAN+rVV10 was off by 0.38 eV on average (70% of their mean size), and too low in 16. On the same structures the error was 0.30 eV (55%) in rev-vdW-DF2, 0.28 eV (51%) in RPBE. RPBE has no dispersion term, so can put a state that dispersion binds, as it does a large adsorbed molecule, far too high. The methods' agreement is therefore also counted without it."}, {"for": ["at a surface Si atom"], "about": "Plane-wave PAW DFT on slabs in the DFT code, with no zero-point terms. A learned potential proposed the structures, r²SCAN+rVV10 converged them, and any other method is a single point on those. This sort of step hasn't been checked against measurements. Where 17 of our saddles' energies from the gas were set against experiments, mostly for small molecules on silicon and metals, r²SCAN+rVV10 was off by 0.38 eV on average (70% of their mean size), and too low in 16. On the same structures the error was 0.30 eV (55%) in rev-vdW-DF2, 0.28 eV (51%) in RPBE. RPBE has no dispersion term, so can put a state that dispersion binds, as it does a large adsorbed molecule, far too high. The methods' agreement is therefore also counted without it. A value “on a cluster” is a hybrid's on the slab, corrected to the named method on a cluster that is cut from it, and so isn't independent of that hybrid's."}], "members": [{"member": "at a surface Ge atom next to Ge", "note": "Its own record lists a doubt.", "r²SCAN+rVV10": 1.5, "HSE06-D3(BJ)": 1.47, "rev-vdW-DF2": 1.39, "RPBE": 2.17, "ωB97M-V": 1.59}, {"member": "at a surface Ge atom next to Si", "note": "Its own record lists a doubt.", "r²SCAN+rVV10": 1.51, "HSE06-D3(BJ)": 1.48, "rev-vdW-DF2": 1.4, "RPBE": 2.16, "ωB97M-V": 1.6}, {"member": "at a surface Si atom", "note": "Its own record lists a doubt.", "r²SCAN+rVV10": 1.84, "CCSD(T) on a cluster": 1.99, "HSE06-D3(BJ)": 1.8, "rev-vdW-DF2": 1.72, "RPBE": 2.49, "ωB97M-V": 1.94}], "agreement": {"margin": 0.03, "all methods but RPBE and CCSD(T) on a cluster": {"on_each_member's_sign": {"agree": 3, "disagree": 0}, "on_each_pair's_order": {"agree": 2, "disagree": 0, "too_close_to_tell": 1}}, "all methods": {"on_each_member's_sign": {"agree": 3, "disagree": 0}, "on_each_pair's_order": {"agree": 2, "disagree": 0, "too_close_to_tell": 1}}, "HSE06-D3(BJ) against r²SCAN+rVV10": {"on_each_member's_sign": {"agree": 3, "disagree": 0}, "on_each_pair's_order": {"agree": 2, "disagree": 0, "too_close_to_tell": 1}, "mean_difference": -0.0333, "mean_absolute_difference_as_percent_of_the_mean_size": 2.1, "mean_absolute_difference_in_changes_between_members_as_percent_of_their_mean_size": 2.9}, "rev-vdW-DF2 against r²SCAN+rVV10": {"on_each_member's_sign": {"agree": 3, "disagree": 0}, "on_each_pair's_order": {"agree": 2, "disagree": 0, "too_close_to_tell": 1}, "mean_difference": -0.113, "mean_absolute_difference_as_percent_of_the_mean_size": 7.0, "mean_absolute_difference_in_changes_between_members_as_percent_of_their_mean_size": 2.9}, "ωB97M-V against r²SCAN+rVV10": {"on_each_member's_sign": {"agree": 3, "disagree": 0}, "on_each_pair's_order": {"agree": 2, "disagree": 0, "too_close_to_tell": 1}, "mean_difference": 0.0933, "mean_absolute_difference_as_percent_of_the_mean_size": 5.8, "mean_absolute_difference_in_changes_between_members_as_percent_of_their_mean_size": 2.9}, "RPBE against r²SCAN+rVV10": {"on_each_member's_sign": {"agree": 3, "disagree": 0}, "on_each_pair's_order": {"agree": 2, "disagree": 0, "too_close_to_tell": 1}, "mean_difference": 0.657, "mean_absolute_difference_as_percent_of_the_mean_size": 40.6, "mean_absolute_difference_in_changes_between_members_as_percent_of_their_mean_size": 5.9}}}, {"quantity": "the largest rise on the whole way from the reactants to the products, any desorption included, in eV", "methods_and_checks": [{"for": ["at a surface Ge atom next to Ge", "at a surface Ge atom next to Si"], "about": "Plane-wave PAW DFT on slabs in the DFT code, with no zero-point terms. A learned potential proposed the structures, r²SCAN+rVV10 converged them, and any other method is a single point on those. This sort of step hasn't been checked against measurements. Where 17 of our saddles' energies from the gas were set against experiments, mostly for small molecules on silicon and metals, r²SCAN+rVV10 was off by 0.38 eV on average (70% of their mean size), and too low in 16. On the same structures the error was 0.30 eV (55%) in rev-vdW-DF2, 0.28 eV (51%) in RPBE. RPBE has no dispersion term, so can put a state that dispersion binds, as it does a large adsorbed molecule, far too high. The methods' agreement is therefore also counted without it."}, {"for": ["at a surface Si atom"], "about": "Plane-wave PAW DFT on slabs in the DFT code, with no zero-point terms. A learned potential proposed the structures, r²SCAN+rVV10 converged them, and any other method is a single point on those. This sort of step hasn't been checked against measurements. Where 17 of our saddles' energies from the gas were set against experiments, mostly for small molecules on silicon and metals, r²SCAN+rVV10 was off by 0.38 eV on average (70% of their mean size), and too low in 16. On the same structures the error was 0.30 eV (55%) in rev-vdW-DF2, 0.28 eV (51%) in RPBE. RPBE has no dispersion term, so can put a state that dispersion binds, as it does a large adsorbed molecule, far too high. The methods' agreement is therefore also counted without it. A value “on a cluster” is a hybrid's on the slab, corrected to the named method on a cluster that is cut from it, and so isn't independent of that hybrid's."}], "members": [{"member": "at a surface Ge atom next to Ge", "note": "Its own record lists a doubt.", "r²SCAN+rVV10": 1.5, "HSE06-D3(BJ)": 1.47, "rev-vdW-DF2": 1.39, "RPBE": 2.24, "ωB97M-V": 1.59}, {"member": "at a surface Ge atom next to Si", "note": "Its own record lists a doubt.", "r²SCAN+rVV10": 1.51, "HSE06-D3(BJ)": 1.48, "rev-vdW-DF2": 1.4, "RPBE": 2.25, "ωB97M-V": 1.6}, {"member": "at a surface Si atom", "note": "Its own record lists a doubt.", "r²SCAN+rVV10": 1.84, "CCSD(T) on a cluster": 1.99, "HSE06-D3(BJ)": 1.8, "rev-vdW-DF2": 1.72, "RPBE": 2.57, "ωB97M-V": 1.94}], "agreement": {"margin": 0.03, "all methods but RPBE and CCSD(T) on a cluster": {"on_each_member's_sign": {"agree": 3, "disagree": 0}, "on_each_pair's_order": {"agree": 2, "disagree": 0, "too_close_to_tell": 1}}, "all methods": {"on_each_member's_sign": {"agree": 3, "disagree": 0}, "on_each_pair's_order": {"agree": 2, "disagree": 0, "too_close_to_tell": 1}}, "HSE06-D3(BJ) against r²SCAN+rVV10": {"on_each_member's_sign": {"agree": 3, "disagree": 0}, "on_each_pair's_order": {"agree": 2, "disagree": 0, "too_close_to_tell": 1}, "mean_difference": -0.0333, "mean_absolute_difference_as_percent_of_the_mean_size": 2.1, "mean_absolute_difference_in_changes_between_members_as_percent_of_their_mean_size": 2.9}, "rev-vdW-DF2 against r²SCAN+rVV10": {"on_each_member's_sign": {"agree": 3, "disagree": 0}, "on_each_pair's_order": {"agree": 2, "disagree": 0, "too_close_to_tell": 1}, "mean_difference": -0.113, "mean_absolute_difference_as_percent_of_the_mean_size": 7.0, "mean_absolute_difference_in_changes_between_members_as_percent_of_their_mean_size": 2.9}, "ωB97M-V against r²SCAN+rVV10": {"on_each_member's_sign": {"agree": 3, "disagree": 0}, "on_each_pair's_order": {"agree": 2, "disagree": 0, "too_close_to_tell": 1}, "mean_difference": 0.0933, "mean_absolute_difference_as_percent_of_the_mean_size": 5.8, "mean_absolute_difference_in_changes_between_members_as_percent_of_their_mean_size": 2.9}, "RPBE against r²SCAN+rVV10": {"on_each_member's_sign": {"agree": 3, "disagree": 0}, "on_each_pair's_order": {"agree": 2, "disagree": 0, "too_close_to_tell": 1}, "mean_difference": 0.737, "mean_absolute_difference_as_percent_of_the_mean_size": 45.6, "mean_absolute_difference_in_changes_between_members_as_percent_of_their_mean_size": 2.9}}}, {"quantity": "the saddle's energy from the gas, in eV", "methods_and_checks": [{"for": ["at a surface Ge atom next to Ge", "at a surface Ge atom next to Si"], "about": "Plane-wave PAW DFT on slabs in the DFT code, with no zero-point terms. A learned potential proposed the structures, r²SCAN+rVV10 converged them, and any other method is a single point on those. This sort of step hasn't been checked against measurements. Where 17 of our saddles' energies from the gas were set against experiments, mostly for small molecules on silicon and metals, r²SCAN+rVV10 was off by 0.38 eV on average (70% of their mean size), and too low in 16. On the same structures the error was 0.30 eV (55%) in rev-vdW-DF2, 0.28 eV (51%) in RPBE. RPBE has no dispersion term, so can put a state that dispersion binds, as it does a large adsorbed molecule, far too high. The methods' agreement is therefore also counted without it."}, {"for": ["at a surface Si atom"], "about": "Plane-wave PAW DFT on slabs in the DFT code, with no zero-point terms. A learned potential proposed the structures, r²SCAN+rVV10 converged them, and any other method is a single point on those. This sort of step hasn't been checked against measurements. Where 17 of our saddles' energies from the gas were set against experiments, mostly for small molecules on silicon and metals, r²SCAN+rVV10 was off by 0.38 eV on average (70% of their mean size), and too low in 16. On the same structures the error was 0.30 eV (55%) in rev-vdW-DF2, 0.28 eV (51%) in RPBE. RPBE has no dispersion term, so can put a state that dispersion binds, as it does a large adsorbed molecule, far too high. The methods' agreement is therefore also counted without it. A value “on a cluster” is a hybrid's on the slab, corrected to the named method on a cluster that is cut from it, and so isn't independent of that hybrid's."}], "members": [{"member": "at a surface Ge atom next to Ge", "note": "Its own record lists a doubt.", "r²SCAN+rVV10": 1.36, "HSE06-D3(BJ)": 1.29, "rev-vdW-DF2": 1.26, "RPBE": 2.24, "ωB97M-V": 1.42}, {"member": "at a surface Ge atom next to Si", "note": "Its own record lists a doubt.", "r²SCAN+rVV10": 1.37, "HSE06-D3(BJ)": 1.29, "rev-vdW-DF2": 1.27, "RPBE": 2.25, "ωB97M-V": 1.44}, {"member": "at a surface Si atom", "note": "Its own record lists a doubt.", "r²SCAN+rVV10": 1.71, "CCSD(T) on a cluster": 1.83, "HSE06-D3(BJ)": 1.62, "rev-vdW-DF2": 1.59, "RPBE": 2.57, "ωB97M-V": 1.78}], "agreement": {"margin": 0.03, "all methods but RPBE and CCSD(T) on a cluster": {"on_each_member's_sign": {"agree": 3, "disagree": 0}, "on_each_pair's_order": {"agree": 2, "disagree": 0, "too_close_to_tell": 1}}, "all methods": {"on_each_member's_sign": {"agree": 3, "disagree": 0}, "on_each_pair's_order": {"agree": 2, "disagree": 0, "too_close_to_tell": 1}}, "HSE06-D3(BJ) against r²SCAN+rVV10": {"on_each_member's_sign": {"agree": 3, "disagree": 0}, "on_each_pair's_order": {"agree": 2, "disagree": 0, "too_close_to_tell": 1}, "mean_difference": -0.08, "mean_absolute_difference_as_percent_of_the_mean_size": 5.4, "mean_absolute_difference_in_changes_between_members_as_percent_of_their_mean_size": 5.7}, "rev-vdW-DF2 against r²SCAN+rVV10": {"on_each_member's_sign": {"agree": 3, "disagree": 0}, "on_each_pair's_order": {"agree": 2, "disagree": 0, "too_close_to_tell": 1}, "mean_difference": -0.107, "mean_absolute_difference_as_percent_of_the_mean_size": 7.2, "mean_absolute_difference_in_changes_between_members_as_percent_of_their_mean_size": 5.7}, "ωB97M-V against r²SCAN+rVV10": {"on_each_member's_sign": {"agree": 3, "disagree": 0}, "on_each_pair's_order": {"agree": 2, "disagree": 0, "too_close_to_tell": 1}, "mean_difference": 0.0667, "mean_absolute_difference_as_percent_of_the_mean_size": 4.5, "mean_absolute_difference_in_changes_between_members_as_percent_of_their_mean_size": 2.9}, "RPBE against r²SCAN+rVV10": {"on_each_member's_sign": {"agree": 3, "disagree": 0}, "on_each_pair's_order": {"agree": 2, "disagree": 0, "too_close_to_tell": 1}, "mean_difference": 0.873, "mean_absolute_difference_as_percent_of_the_mean_size": 59.0, "mean_absolute_difference_in_changes_between_members_as_percent_of_their_mean_size": 5.7}}}, {"quantity": "the adsorption energy, in eV", "methods_and_checks": [{"for": ["at a surface Ge atom next to Ge", "at a surface Ge atom next to Si"], "about": "Plane-wave PAW DFT on slabs in the DFT code, with no zero-point terms. A learned potential proposed the structures, r²SCAN+rVV10 converged them, and any other method is a single point on those. This sort of step hasn't been checked against measurements. Where 17 of our saddles' energies from the gas were set against experiments, mostly for small molecules on silicon and metals, r²SCAN+rVV10 was off by 0.38 eV on average (70% of their mean size), and too low in 16. On the same structures the error was 0.30 eV (55%) in rev-vdW-DF2, 0.28 eV (51%) in RPBE. RPBE has no dispersion term, so can put a state that dispersion binds, as it does a large adsorbed molecule, far too high. The methods' agreement is therefore also counted without it."}, {"for": ["at a surface Si atom"], "about": "Plane-wave PAW DFT on slabs in the DFT code, with no zero-point terms. A learned potential proposed the structures, r²SCAN+rVV10 converged them, and any other method is a single point on those. This sort of step hasn't been checked against measurements. Where 17 of our saddles' energies from the gas were set against experiments, mostly for small molecules on silicon and metals, r²SCAN+rVV10 was off by 0.38 eV on average (70% of their mean size), and too low in 16. On the same structures the error was 0.30 eV (55%) in rev-vdW-DF2, 0.28 eV (51%) in RPBE. RPBE has no dispersion term, so can put a state that dispersion binds, as it does a large adsorbed molecule, far too high. The methods' agreement is therefore also counted without it. A value “on a cluster” is a hybrid's on the slab, corrected to the named method on a cluster that is cut from it, and so isn't independent of that hybrid's."}], "members": [{"member": "at a surface Ge atom next to Ge", "note": "Its own record lists a doubt.", "r²SCAN+rVV10": -0.14, "HSE06-D3(BJ)": -0.19, "rev-vdW-DF2": -0.13, "RPBE": 0.08, "ωB97M-V": -0.16}, {"member": "at a surface Ge atom next to Si", "note": "Its own record lists a doubt.", "r²SCAN+rVV10": -0.14, "HSE06-D3(BJ)": -0.19, "rev-vdW-DF2": -0.13, "RPBE": 0.09, "ωB97M-V": -0.16}, {"member": "at a surface Si atom", "note": "Its own record lists a doubt.", "r²SCAN+rVV10": -0.13, "CCSD(T) on a cluster": -0.15, "HSE06-D3(BJ)": -0.18, "rev-vdW-DF2": -0.13, "RPBE": 0.07, "ωB97M-V": -0.16}], "agreement": {"margin": 0.03, "all methods but RPBE and CCSD(T) on a cluster": {"on_each_member's_sign": {"agree": 3, "disagree": 0}, "on_each_pair's_order": {"agree": 0, "disagree": 0, "too_close_to_tell": 3}}, "all methods": {"on_each_member's_sign": {"agree": 0, "disagree": 3}, "on_each_pair's_order": {"agree": 0, "disagree": 0, "too_close_to_tell": 3}}, "HSE06-D3(BJ) against r²SCAN+rVV10": {"on_each_member's_sign": {"agree": 3, "disagree": 0}, "on_each_pair's_order": {"agree": 0, "disagree": 0, "too_close_to_tell": 3}, "mean_difference": -0.05, "mean_absolute_difference_as_percent_of_the_mean_size": 36.6, "mean_absolute_difference_in_changes_between_members_as_percent_of_their_mean_size": null}, "rev-vdW-DF2 against r²SCAN+rVV10": {"on_each_member's_sign": {"agree": 3, "disagree": 0}, "on_each_pair's_order": {"agree": 0, "disagree": 0, "too_close_to_tell": 3}, "mean_difference": 0.00667, "mean_absolute_difference_as_percent_of_the_mean_size": 4.9, "mean_absolute_difference_in_changes_between_members_as_percent_of_their_mean_size": null}, "ωB97M-V against r²SCAN+rVV10": {"on_each_member's_sign": {"agree": 3, "disagree": 0}, "on_each_pair's_order": {"agree": 0, "disagree": 0, "too_close_to_tell": 3}, "mean_difference": -0.0233, "mean_absolute_difference_as_percent_of_the_mean_size": 17.1, "mean_absolute_difference_in_changes_between_members_as_percent_of_their_mean_size": null}, "RPBE against r²SCAN+rVV10": {"on_each_member's_sign": {"agree": 0, "disagree": 3}, "on_each_pair's_order": {"agree": 0, "disagree": 0, "too_close_to_tell": 3}, "mean_difference": 0.217, "mean_absolute_difference_as_percent_of_the_mean_size": 158.5, "mean_absolute_difference_in_changes_between_members_as_percent_of_their_mean_size": null}}}, {"quantity": "the reaction energy, in eV", "methods_and_checks": [{"for": ["at a surface Ge atom next to Ge", "at a surface Ge atom next to Si"], "about": "Plane-wave PAW DFT on slabs in the DFT code, with no zero-point terms. A learned potential proposed the structures, r²SCAN+rVV10 converged them, and any other method is a single point on those. This sort of step hasn't been checked against measurements. Where 17 of our saddles' energies from the gas were set against experiments, mostly for small molecules on silicon and metals, r²SCAN+rVV10 was off by 0.38 eV on average (70% of their mean size), and too low in 16. On the same structures the error was 0.30 eV (55%) in rev-vdW-DF2, 0.28 eV (51%) in RPBE. RPBE has no dispersion term, so can put a state that dispersion binds, as it does a large adsorbed molecule, far too high. The methods' agreement is therefore also counted without it."}, {"for": ["at a surface Si atom"], "about": "Plane-wave PAW DFT on slabs in the DFT code, with no zero-point terms. A learned potential proposed the structures, r²SCAN+rVV10 converged them, and any other method is a single point on those. This sort of step hasn't been checked against measurements. Where 17 of our saddles' energies from the gas were set against experiments, mostly for small molecules on silicon and metals, r²SCAN+rVV10 was off by 0.38 eV on average (70% of their mean size), and too low in 16. On the same structures the error was 0.30 eV (55%) in rev-vdW-DF2, 0.28 eV (51%) in RPBE. RPBE has no dispersion term, so can put a state that dispersion binds, as it does a large adsorbed molecule, far too high. The methods' agreement is therefore also counted without it. A value “on a cluster” is a hybrid's on the slab, corrected to the named method on a cluster that is cut from it, and so isn't independent of that hybrid's."}], "members": [{"member": "at a surface Ge atom next to Ge", "note": "Its own record lists a doubt.", "r²SCAN+rVV10": 0.07, "HSE06-D3(BJ)": -0.06, "rev-vdW-DF2": 0.05, "RPBE": 0.2, "ωB97M-V": 0.0}, {"member": "at a surface Ge atom next to Si", "note": "Its own record lists a doubt.", "r²SCAN+rVV10": 0.09, "HSE06-D3(BJ)": -0.04, "rev-vdW-DF2": 0.07, "RPBE": 0.22, "ωB97M-V": 0.02}, {"member": "at a surface Si atom", "note": "Its own record lists a doubt.", "r²SCAN+rVV10": 0.47, "CCSD(T) on a cluster": 0.37, "HSE06-D3(BJ)": 0.33, "rev-vdW-DF2": 0.43, "RPBE": 0.57, "ωB97M-V": 0.44}], "agreement": {"margin": 0.03, "all methods but RPBE and CCSD(T) on a cluster": {"on_each_member's_sign": {"agree": 1, "disagree": 2}, "on_each_pair's_order": {"agree": 2, "disagree": 0, "too_close_to_tell": 1}}, "all methods": {"on_each_member's_sign": {"agree": 1, "disagree": 2}, "on_each_pair's_order": {"agree": 2, "disagree": 0, "too_close_to_tell": 1}}, "HSE06-D3(BJ) against r²SCAN+rVV10": {"on_each_member's_sign": {"agree": 1, "disagree": 2}, "on_each_pair's_order": {"agree": 2, "disagree": 0, "too_close_to_tell": 1}, "mean_difference": -0.133, "mean_absolute_difference_as_percent_of_the_mean_size": 63.5, "mean_absolute_difference_in_changes_between_members_as_percent_of_their_mean_size": 2.5}, "rev-vdW-DF2 against r²SCAN+rVV10": {"on_each_member's_sign": {"agree": 3, "disagree": 0}, "on_each_pair's_order": {"agree": 2, "disagree": 0, "too_close_to_tell": 1}, "mean_difference": -0.0267, "mean_absolute_difference_as_percent_of_the_mean_size": 12.7, "mean_absolute_difference_in_changes_between_members_as_percent_of_their_mean_size": 5.0}, "ωB97M-V against r²SCAN+rVV10": {"on_each_member's_sign": {"agree": 1, "disagree": 0, "too_close_to_tell": 2}, "on_each_pair's_order": {"agree": 2, "disagree": 0, "too_close_to_tell": 1}, "mean_difference": -0.0567, "mean_absolute_difference_as_percent_of_the_mean_size": 27.0, "mean_absolute_difference_in_changes_between_members_as_percent_of_their_mean_size": 10.0}, "RPBE against r²SCAN+rVV10": {"on_each_member's_sign": {"agree": 3, "disagree": 0}, "on_each_pair's_order": {"agree": 2, "disagree": 0, "too_close_to_tell": 1}, "mean_difference": 0.12, "mean_absolute_difference_as_percent_of_the_mean_size": 57.1, "mean_absolute_difference_in_changes_between_members_as_percent_of_their_mean_size": 7.5}}}]}